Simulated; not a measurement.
{"formula": "Mn3B4", "space_group": "Immm", "property": "phonon spectrum", "method": {"name": "harmonic phonons by finite displacements in r²SCAN", "program": "The DFT code for the forces and phonopy 4.13 for the interpolation, with our own scripts for the force constants and sums", "known_error": "In our tests on crystals that r²SCAN makes magnetic metals, the highest optical frequency at Γ, without any longitudinal shift, was typically 4% from the measured one and at worst 19% (12 crystals), but it gave a stable ferromagnet (hcp Co) a large imaginary mode in two programs."}, "notes": ["The force constants are from frozen waves at 18 distinct wavevectors, on a superlattice that is at least 11 Å across.", "The electrons are smeared by 0.15 eV, which weakens any anomaly that comes from the Fermi surface.", "The sums over the modes are given whether or not the crystal survives to each temperature, and leave out anharmonicity, thermal expansion, the electrons' part and the spins' part.", "The k-points can move a metal's low modes far: in our tests a denser mesh raised one by half in one metal, and made a large imaginary one real in another.", "An instability that the Fermi surface causes between the calculated wavevectors could be missed, as could a weak one to a uniform strain.", "The Debye temperature is that of a Debye spectrum with the same mean frequency, and can lie far from the usual one, which rests on the sound waves.", "The dispersion's lines are in the reciprocal axes of the conventional cell, and run from Γ up to the wave that doubles the primitive cell. A point with * is interpolated, which is least sure for the lowest branches, and can make a real mode imaginary.", "Wavevectors q are in the reciprocal axes of the conventional cell.", "The remaining notes are on the crystal's structure and ground state.", "r²SCAN can give a metal moments that are too large, or that the real one lacks, and can choose the wrong order."], "structure": {"cell": {"a": 2.943, "b": 3.004, "c": 12.876}, "sites": [["Mn", "2a", 0, 0, 0], ["Mn", "4j", 0.5, 0, 0.1874], ["B", "4i", 0, 0, 0.4334], ["B", "4j", 0.5, 0, 0.3585]], "relaxed_in": "r²SCAN", "starting_structure": "a calculated one from the Materials Project"}, "values": {"has_imaginary_modes": false, "highest_frequency_cm-1": 903, "optical_frequencies_at_gamma_cm-1": [215, 217, 220, 228, 270, 321, 461, 467, 469, 494, 496, 523, 524, 549, 701, 810, 824, 884], "frequencies_at_zone_boundary_cm-1": {"q = (0, 0, 1)": [129, 131, 134, 143, 197, 217, 229, 258, 338, 450, 452, 483, 489, 495, 526, 531, 558, 709, 813, 826, 890], "q = (0, 1/2, 1/2)": [212, 221, 235, 241, 243, 258, 270, 274, 304, 425, 440, 462, 506, 521, 551, 566, 582, 686, 813, 816, 862], "q = (1/2, 0, 1/2)": [214, 220, 252, 257, 257, 264, 286, 291, 312, 471, 500, 502, 513, 520, 537, 540, 731, 750, 764, 821, 902], "q = (1/2, 1/2, 0)": [224, 241, 243, 250, 269, 289, 289, 294, 302, 461, 505, 510, 540, 547, 556, 572, 704, 740, 742, 803, 888]}, "dispersion_cm-1": {"(ζ, 0, 0)": {"ζ = 0": [0, 0, 0, 216, 217, 220, 228, 270, 321, 461, 467, 469, 494, 496, 523, 524, 549, 701, 810, 824, 884], "ζ = 1/4*": [143, 154, 214, 232, 240, 242, 256, 278, 320, 476, 482, 502, 503, 518, 538, 541, 599, 699, 810, 829, 897], "ζ = 1/2": [215, 219, 252, 254, 263, 263, 281, 296, 311, 471, 501, 501, 513, 520, 538, 540, 731, 750, 764, 822, 902], "ζ = 3/4*": [178, 183, 197, 200, 245, 264, 264, 271, 322, 462, 483, 501, 504, 520, 537, 540, 591, 705, 819, 827, 892], "ζ = 1": [129, 131, 134, 143, 197, 217, 229, 258, 338, 450, 452, 483, 489, 495, 526, 531, 558, 709, 813, 826, 890]}, "(0, ζ, 0)": {"ζ = 0": [0, 0, 0, 216, 217, 220, 228, 270, 321, 461, 467, 469, 494, 496, 523, 524, 549, 701, 810, 824, 884], "ζ = 1/4*": [140, 145, 188, 227, 234, 235, 245, 275, 295, 445, 464, 465, 508, 512, 536, 546, 558, 694, 818, 820, 874], "ζ = 1/2": [211, 221, 229, 243, 246, 258, 271, 277, 297, 425, 444, 462, 496, 530, 546, 568, 582, 685, 813, 816, 862], "ζ = 3/4*": [170, 177, 184, 192, 239, 241, 250, 282, 319, 442, 442, 475, 493, 516, 543, 555, 558, 698, 815, 825, 879], "ζ = 1": [129, 131, 134, 143, 197, 217, 229, 258, 338, 450, 452, 483, 489, 495, 526, 531, 558, 709, 813, 826, 890]}, "(0, 0, ζ)": {"ζ = 0": [0, 0, 0, 216, 217, 220, 228, 270, 321, 461, 467, 469, 494, 496, 523, 524, 549, 701, 810, 824, 884], "ζ = 1/4*": [35, 37, 60, 203, 206, 224, 239, 267, 324, 458, 467, 471, 493, 497, 524, 525, 551, 702, 811, 824, 885], "ζ = 1/2": [69, 73, 116, 182, 189, 227, 250, 257, 330, 454, 461, 477, 491, 497, 525, 528, 554, 705, 812, 825, 888], "ζ = 3/4*": [101, 107, 157, 165, 167, 228, 239, 256, 336, 451, 455, 481, 490, 496, 525, 530, 557, 708, 813, 826, 890], "ζ = 1": [129, 131, 134, 143, 197, 217, 229, 258, 338, 450, 452, 483, 489, 495, 526, 531, 558, 709, 813, 826, 890]}}, "density_of_states": {"bin_width_cm-1": 50, "percent_of_modes": [0, 0, 1, 4, 16, 17, 4, 0, 1, 10, 18, 7, 1, 3, 3, 2, 7, 4, 0]}, "mean_frequency_cm-1": 457, "mean_frequency_by_element_cm-1": {"Mn": 259, "B": 606}, "debye_temperature_of_the_mean_frequency_K": 878, "widest_gap_cm-1": 87, "branch_groups": [{"branches": 9, "range_cm-1": [0, 338], "kinetic_energy_percent": {"Mn": 95}}, {"branches": 11, "range_cm-1": [425, 831], "kinetic_energy_percent": {"B": 96}}, {"branches": 1, "range_cm-1": [862, 903], "kinetic_energy_percent": {"B": 99}}], "zero_point_energy_meV_per_atom": 85.1, "vibrational_free_energy_meV_per_atom": {"50 K": 85, "100 K": 85, "200 K": 80, "298 K": 69, "600 K": 5, "1000 K": -134}, "vibrational_entropy_J_per_K_mol_atoms": {"50 K": 0.2, "100 K": 1.8, "200 K": 7.4, "298 K": 13.2, "600 K": 27.1, "1000 K": 38.9}, "isochoric_heat_capacity_J_per_K_mol_atoms": {"50 K": 0.7, "100 K": 4.6, "200 K": 12.1, "298 K": 16.8, "600 K": 22.2, "1000 K": 23.9}, "isochoric_specific_heat_at_298_K_J_per_g_K": 0.565, "mean_on_site_force_constant_N_per_m": {"Mn": 237, "B": 250}, "rms_displacement_along_one_axis_at_298_K_Å": {"Mn": 0.052, "B": 0.061}, "rms_displacement_along_one_axis_at_0_K_Å": {"Mn": 0.036, "B": 0.053}, "rms_displacement_by_axis_at_298_K_Å": {"Mn": {"a": 0.053, "b": 0.053, "c": 0.051}, "B": {"a": 0.057, "b": 0.066, "c": 0.061}}}, "ground_state": {"method": "r²SCAN", "program": "dft", "energy_above_hull_meV_per_atom": 20, "magnetic_order": "ferromagnetic"}, "notes_on_the_results": {"notes": ["The zone's boundary is listed only where a wave doubles the cell. The softest mode there has 85% of its kinetic energy on Mn and 15% on B, and moves the atoms mostly along b. Mn moves furthest.", "The forces are those of its calculated ferromagnetic order at 0 K."]}, "run_times": {"this_property": ["r²SCAN single point, 123 runs (spin-polarised): from 12 s (7 atoms, 1,600 k-points) to 4.3 min (28 atoms, 400 k-points) on 16 vCPUs (AMD EPYC), summing to 3.8 h.", "phonopy, phonon spectrum and thermal properties from given force constants (7 atoms): 2 s on 4 vCPUs (Intel Xeon).", "phonopy, phonon density of states from given force constants (7 atoms): 2 s on 4 vCPUs (Intel Xeon).", "phonopy, phonon dispersion from given force constants (7 atoms): 2 s on 4 vCPUs (Intel Xeon).", "Together these used 60 vCPU-hours."]}}